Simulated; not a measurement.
{"formula": "ZnGeN2", "space_group": "Pna2_1", "property": "the band gap in the modified Becke–Johnson potential, a semilocal stand-in for a hybrid", "method": {"name": "the mBJ potential, starting from the crystal as relaxed in r²SCAN", "program": "VASP 6.6.1", "run_in": "mBJ", "in_general": "Tran and Blaha's potential (2009) is made for gaps. It is self-consistent on the ground state's structure and magnetic order, without spin–orbit coupling. In our tests against measured gaps, it erred by 0.2 eV without bias for 29 common s–p semiconductors, where r²SCAN was 0.55 too low. mBJ averaged 0.7 too low for wide-gap insulators, 0.4 for empty d shells and 1.3 for copper(I). Open d shells can be far off. VASP gives the potential and its levels, and our own scripts find the band edges.", "caveats": ["The authors of mBJ fitted its two parameters to the measured band gaps of 23 solids, and this crystal may have been among them."]}, "values": {"band_gap_in_mBJ_in_eV": 2.97, "excess_of_the_least_direct_gap_over_the_band_gap_in_mBJ_in_eV": 0}, "structure": {"cell": {"a": 5.447, "b": 6.425, "c": 5.188}, "sites": [["Zn", "4a", 0.0837, 0.1246, 0], ["Ge", "4a", 0.0767, 0.6254, 0.0008], ["N", "4a", 0.0661, 0.61, 0.3595], ["N", "4a", 0.0979, 0.1403, 0.3929]], "relaxed_in": "r²SCAN", "starting_structure": "a measured one from the Crystallography Open Database"}, "notes_on_the_results": {"notes": ["Band gap in mBJ, by VASP, on the structure that r²SCAN gave: 2.97 eV, direct, at Γ.", "The potential's strength c, which follows from the cell's mean of |∇ρ|/ρ, is 1.34. Becke and Johnson's own potential has c = 1.", "Band gap in r²SCAN itself, by our DFT code in the ground state: 2.30 eV, direct, at Γ."]}, "run_times": {"this_calculation": ["VASP, mBJ ground state and band-edge search (16 atoms, 54 k-points): 3.2 min on 16 vCPUs (Intel Xeon)."]}}